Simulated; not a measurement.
{"formula": "Sn3As2Te2S4", "space_group": "R-3m", "property": "infrared spectrum", "method": {"name": "r²SCAN+rVV10, from the harmonic vibrations at Γ and the Born charges, with the response to a field in r²SCAN", "program": "dft", "known_error": "In our tests of r²SCAN on 200 measured infrared and Raman lines of 41 crystals, half of the frequencies were within 1.6% and nine in ten within 7%, soft ones worst, but no intensity was compared with a measurement."}, "notes": ["By symmetry, the optical modes are 5A1g + 5Eg, seen in Raman spectra alone; and 5A2u + 5Eu, seen in infrared spectra alone.", "Only a few kinds of bond are examined in naming a mode's motion, so it may also stretch others.", "The lines are at their harmonic, transverse frequencies, and a negative one is imaginary. Stability away from Γ wasn't calculated. Intensities are areas, averaged over directions and for a mole of the formula as it's written. A relative one has the largest as 100, and is null where symmetry forbids the line. Brackets give the direction of the field that is absorbed. Only the main shares of the kinetic energy are given.", "The remaining notes are on the crystal's structure and ground state.", "The ground state's two gaps alone don't show whether spin–orbit coupling has inverted the bands."], "caution": "Some of these results are doubtful; see the notes after them.", "values": {"infrared_active_lines": 10, "strongest_line_cm-1": null}, "structure": {"cell": {"a": 3.999, "c": 59.01}, "sites": [["Sn", "3a", 0, 0, 0], ["Sn", "6c", 0, 0, 0.2751], ["As", "6c", 0, 0, 0.4461], ["Te", "6c", 0, 0, 0.1939], ["S", "6c", 0, 0, 0.0856], ["S", "6c", 0, 0, 0.3622]], "relaxed_in": "r²SCAN+rVV10", "starting_structure": "a calculated one, made by putting other elements into a structure from the Materials Project or the Crystallography Open Database and relaxing it with the learned potential PET-OMat"}, "ground_state": {"method": "r²SCAN+rVV10", "program": "dft", "energy_above_hull_meV_per_atom": 87, "magnetic_order": "none"}, "notes_on_the_results": {"notes": ["In r²SCAN+rVV10 the least direct gap is only 0.14 eV, under our limit of 0.3 eV, below which the response to a field may not be converged. So the spectrum's numbers are only as calculated, and none but the number of lines counts as a value.", "The mode at 7i cm⁻¹ would give the strongest line if its frequency were real.", "The Born charges, as means over directions and each element's atoms, are 5.02 for Sn, 6.96 for As, −3.52 for Te and −5.49 for S. A line's dipole needn't follow from the mean Born charges, since their principal values run from 2.67 to 9.11 for As, from −5.08 to −0.39 for Te and from −6.67 to −3.88 for S.", "The lowest frequency is too near zero to tell whether the crystal would distort, since for such a vibration a real one under 23 cm⁻¹ can't be told from an imaginary one.", "Spin–orbit coupling may invert the bands, and these values, which leave it out, could then be far off.", "The remaining notes are on the crystal's structure and ground state.", "In r²SCAN+rVV10, a gap as narrow as this crystal's is often half the real one, or less."]}, "run_times": {"this_property": ["r²SCAN+rVV10 finite-difference Γ-point phonons with their ground state, 2 runs (11 atoms): 2.3 min (196 k-points) and 6.2 min (625 k-points) on 16 vCPUs (Intel Xeon).", "r²SCAN DFPT permittivity and Born charges with their ground state (11 atoms, 196 k-points, 1,323-point k-mesh for the density and further k-points of its own for the field's response): 12 s on one H100 GPU.", "Together these used 2.3 vCPU-hours and 12 s of an H100."]}}